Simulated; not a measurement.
{"formula": "C10H12ClNO", "space_group": "P-1", "property": "orbital make-up of the electronic states", "method": {"name": "r²SCAN+rVV10, with Löwdin's projections of the states", "program": "our DFT code", "known_error": "In our tests on 61 crystals, our DFT code and VASP agreed within 0.05 eV on a centre and 1 point on a share nine times in ten, but another choice of orbitals often changes a share by 10 to 60% of itself, and typically moves a centre by 0.1 eV, or by 0.3 for an early metal's d and 0.7 for a metal's p."}, "notes": ["Our DFT code projects the states on free atoms' orbitals, made orthogonal by Löwdin's method, and our own script averages over energy, so counts and shares are approximate.", "A shell's centre is the mean energy of the middle 80% of its filled states, over all its element's atoms, and its marks are the means around their 10% and 90% points. Its count includes its share of the bonds, so a formally empty shell has one too.", "Energies are from the valence-band top, and states are counted down to −12 eV. A shell may have gaps between its marks, so its centre is a mean and needn't be a level. Weight in a distant band can pull a mark far out, and the centre too.", "The shares of the highest filled and the lowest empty state are means over any states that are degenerate with them. Those within 0.3 eV can differ, since a flatter band nearby can outweigh that state.", "The rest of the states lies in shells that aren't named, such as most elements' outer s, or in no orbital, as between the atoms.", "The remaining notes are on the crystal's structure and ground state.", "In a crystal of molecules, the gap in r²SCAN+rVV10 was typically 35 to 45% narrower than by G₀W₀ in our tests."], "caution": "Some of these results are doubtful; see the notes after them.", "structure": {"cell": {"a": 4.671, "b": 9.923, "c": 10.802, "alpha": 68.63, "beta": 87.86, "gamma": 80.13}, "sites": [["C", "2i", 0.0044, 0.0883, 0.1316], ["C", "2i", 0.0367, 0.6721, 0.5336], ["C", "2i", 0.0372, 0.9061, 0.3514], ["C", "2i", 0.142, 0.9541, 0.2222], ["C", "2i", 0.1997, 1.0107, 0.6132], ["C", "2i", 0.2317, 0.5453, 0.6367], ["C", "2i", 0.2324, 0.8264, 0.8346], ["C", "2i", 0.3342, 0.8788, 0.7056], ["C", "2i", 0.3719, 0.6805, 0.9317], ["C", "2i", 0.3923, 0.8633, 0.1831], ["H", "2i", 0.0847, 0.1268, 0.031], ["H", "2i", 0.2377, 0.597, 0.9424], ["H", "2i", 0.2735, 0.0495, 0.5122], ["H", "2i", 0.3272, 0.466, 0.5921], ["H", "2i", 0.3999, 0.7579, 0.4599], ["H", "2i", 0.3653, 0.7482, 0.2184], ["H", "2i", 0.4054, 0.5817, 0.6739], ["H", "2i", 0.4103, 0.9023, 0.0753], ["H", "2i", 0.4017, 0.1331, 0.7742], ["H", "2i", 0.5843, 0.6443, 0.8981], ["H", "2i", 0.5203, 0.8149, 0.6777], ["H", "2i", 0.5984, 0.3167, -0.0304], ["O", "2i", 0.2277, 0.3237, 0.4718], ["N", "2i", 0.1789, 0.7738, 0.4488], ["Cl", "2i", 0.028, 0.4509, 0.7742]], "relaxed_in": "r²SCAN+rVV10", "starting_structure": "a measured one from the Crystallography Open Database"}, "values": {"filled_shells": {"C 2p": {"electrons_per_atom": 2.8, "centre_eV": -4.8, "lower_mark_eV": -8.7, "upper_mark_eV": -1.2}, "H 1s": {"electrons_per_atom": 0.7, "centre_eV": -5.44, "lower_mark_eV": -9.8, "upper_mark_eV": -2.8}, "O 2p": {"electrons_per_atom": 4.7, "centre_eV": -3.61, "lower_mark_eV": -7.5, "upper_mark_eV": -1.2}, "N 2p": {"electrons_per_atom": 3.7, "centre_eV": -5.94, "lower_mark_eV": -10.2, "upper_mark_eV": -1.2}, "Cl 3p": {"electrons_per_atom": 5.1, "centre_eV": -2.97, "lower_mark_eV": -6.0, "upper_mark_eV": -1.9}}, "shares_within_0.3_eV_of_the_valence_band_top_percent": {"C 2p": 75, "N 2p": 11, "O 2p": 6, "H 1s": 5, "Cl 3p": 1, "the rest": 1}, "shares_within_0.3_eV_of_the_conduction_band_bottom_percent": {"C 2p": 68, "O 2p": 11, "H 1s": 8, "N 2p": 4, "Cl 3p": 2, "the rest": 7}, "shares_of_the_highest_filled_state_percent": {"C 2p": 81, "N 2p": 8, "H 1s": 6, "O 2p": 4, "the rest": 1}, "shares_of_the_lowest_empty_state_percent": {"C 2p": 68, "O 2p": 12, "H 1s": 9, "N 2p": 3, "Cl 3p": 1, "the rest": 7}}, "ground_state": {"method": "r²SCAN+rVV10", "program": "our DFT code", "energy_above_hull_meV_per_atom": 180, "magnetic_order": "none"}, "notes_on_the_results": {"notes": ["What a shell has below the lowest energy that is counted, as in the 2s bands of N, O and F, is left out, so its count can be short. That limit may run through a band here, so the marks and centres of N 2p may depend on it.", "The remaining notes are on the crystal's structure and ground state.", "Its volume ends 10% smaller than in the measured structure from which it began. The calculation leaves out thermal and zero-point expansion."]}, "run_times": {"this_property": ["Our DFT code, r²SCAN+rVV10 single point with density of states (50 atoms, 54 k-points, 432-point k-mesh for the density of states): 96 s on 16 vCPUs (AMD EPYC)."]}}